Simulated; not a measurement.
{"molecule": "Ru(CO)2(PF3)", "what": "How dicarbonyl(trifluorophosphine)ruthenium ionises, takes up an electron and breaks into ions, in the gas", "formula": "C2F3O2PRu", "ligands": {"CO": "carbonyl", "PF3": "trifluorophosphine"}, "about": "Each species is calculated as one molecule in vacuum, in its lowest form found. Molecules are chosen to fill series, and some have never been made.", "series": ["The ions of M(CO)2(PF3), in the gas", "The ions of Ru(CO)2L (L neutral), in the gas", "The ions of Ru(CO)ₙ(PF3), in the gas", "The ions of Ru(CO)₃₋ₙ(PF3)ₙ, in the gas", "Ions by the loss of CO from M(CO)2(PF3), in the gas", "Ions by the loss of CO from Ru(CO)2L (L neutral), in the gas", "Ions by the loss of CO from Ru(CO)ₙ(PF3), in the gas", "Ions by the loss of PF3 from M(CO)2(PF3), in the gas", "Ions by the loss of L from Ru(CO)2L (L neutral), in the gas", "Ions by the loss of PF3 from Ru(CO)ₙ(PF3), in the gas"], "method": {"program": "PySCF 2.15.1, with density fitting. Our own code converges most of its orbitals, by direct minimisation, moves the atoms, and does some of its sums in a faster order.", "structures": "Relaxed in ωB97X-D3(BJ) and def2-TZVP (def2-SVP on C and H past 12 atoms), with core potentials beyond Kr, and with diffuse s and p functions for an anion. Differences of its forces gave the harmonic vibrations. Hirshfeld's charges and spins rest on spherical, spin-restricted Hartree–Fock atoms in their ground configurations, with fractional fillings.", "search": "A neutral's shapes, conformers and spins were searched with the learned potential OrbMol-v2, and then with DFT. Each ion was relaxed in its likely spins, first in def2-SVP, from the neutral's structure, from forms that the potential proposed and, with up to 8 atoms, from stretched and bent ones. It's the lowest form that any start reached, even if its bonds changed. Other isomers weren't searched for, and may lie lower.", "energies": "Differences of single points on those structures, with all electrons and scalar relativity (X2C), in x2c-TZVPPall with diffuse s, p and d functions (on H, x2c-TZVPall with a diffuse s). Each electronic state is the lowest found in ωB97X-D3(BJ), and the other methods start from it. Open shells are unrestricted, and so is a singlet where that was found to lower it. The main method is ωB97M-V, whose VV10 term is added after convergence, and B2GP-PLYP is a double hybrid. Each species has the spin that is lowest in ωB97M-V, unless all three other functionals put another lower. PBE0, and r²SCAN more so, tend to spread a hole or an extra electron too widely, which makes such ions too stable. An anion counts only if it holds its electron, in ωB97M-V and at its own structure, since the energy of one that doesn't depends on the basis.", "shared_terms": "Every method's value includes the same spin–orbit shift, from two-component X2C with Boettger's screening, in a split-valence basis, with 30% exact and 70% non-collinear Slater exchange, whose spin part is scaled where a transition metal's spin would otherwise change. In tests that scaling itself lowered a state by up to 0.14 eV (2% of an ionisation energy), and which states had it isn't recorded. The shift can also miss much of a degenerate level's lowering, which matters most in small radicals of heavy metals. Adiabatic values and thresholds are for 0 K, with the same unscaled zero-point energies. Vertical ones have none. An affinity is positive where the anion lies below the neutral.", "neutrals_whose_search_was_refined_in_PBE0-D3(BJ)_in_dft": ["CO", "Ru(CO)2", "PF3"]}, "checks_against_measurements": ["On 24 measured vertical ionisation energies of transition metals' compounds (d⁰ and d¹⁰ halides and oxides, metallocenes and two carbonyls), ωB97M-V is off by a mean of 0.22 eV (2.3%), which passes the limit of 5% that was set beforehand, as do its trends. It had no case like this one, so this counts as unchecked.", "On 23 measured adiabatic ionisation energies of transition metals' compounds (small oxides, carbonyls, Cp compounds and three monofluorides), ωB97M-V is off by a mean of 0.22 eV (2.9%), which passes the limit of 5% that was set beforehand, as do its trends. It had no case like this one, so this counts as unchecked.", "On 36 measured adiabatic electron affinities of transition metals' compounds (mostly oxides and carbonyls, with only two halides), ωB97M-V is off by a mean of 0.20 eV (9.8%), which passes the limit of 12% that was set beforehand, as do its trends. It had no case like this one, so this counts as unchecked.", "On 14 measured vertical detachment energies (two thirds of them of metal halides' closed-shell anions), ωB97M-V is off by a mean of 0.13 eV (2.7%), but that is too few to judge. It gave no value for 1 more. Its mean signed error is -2.0%, and its largest is 0.22 eV. Its differences between related molecules are 17% off, and 5 of the 5 that are clearly not zero have the right sign. The other methods' mean errors are PBE0-D3(BJ) 11.1% on 14, r²SCAN-D4 15.0% on 14, B2GP-PLYP-D3(BJ) 5.4% on 14, CCSD(T) 1.2% on 14.", "On 16 measured thresholds of dissociative ionisation (of halomethanes, three hydrides and three carbonyls), ωB97M-V is off by a mean of 0.25 eV (2.1%), which passes the limit of 3% that was set beforehand, as do its trends. It had no case like this one, so this counts as unchecked.", "Vertical affinities and the other thresholds have no check of their own."], "check_of_the_search": "120 of these molecules, of up to 25 atoms, were drawn at random and calculated again from other starts, with twice the search. Of 63 main-group ones, 59 kept their ionisation energies and adiabatic affinity within 0.05 eV (about 0.5% of an ionisation energy), and in 1 a value changed by over 0.2 eV or only one search found the ion. Of 57 with a transition metal, 54 kept their ionisation energies and adiabatic affinity within 0.05 eV (about 0.5% of an ionisation energy), and in none a value changed by over 0.2 eV or only one search found the ion.", "check_in_a_second_code": "Psi4 1.11 repeated ωB97M-V's single points for 56 small molecules drawn at random, from its own first guess and with no search for the electronic state. Of 99 adiabatic ionisation energies and affinities, 88 agree within 0.02 eV (about 0.2% of an ionisation energy, or 1% of an affinity), and 9 differ by over 0.1 eV. In 8 of those Psi4's total energies are the higher, as they would be if it stopped in a higher state. The median difference is 0.3 meV. ", "doubts": ["Some of these results are doubtful; see the notes after them."], "ionisation": {"vertical_ionisation_energy": {"eV": {"ωB97M-V": 7.94, "PBE0-D3(BJ)": 8.07, "r²SCAN-D4": 8.14, "B2GP-PLYP-D3(BJ)": 8.39}, "agreement": "They agree on its sign, and span 0.45 eV (6% of ωB97M-V's).", "of_which_eV": {"spin–orbit": -0.01}}, "adiabatic_ionisation_energy": {"eV": {"ωB97M-V": 7.11, "PBE0-D3(BJ)": 7.34, "r²SCAN-D4": 7.51, "B2GP-PLYP-D3(BJ)": 7.68}, "agreement": "They agree on its sign, and span 0.57 eV (8% of ωB97M-V's).", "of_which_eV": {"zero-point": 0.01, "spin–orbit": -0.01}}, "the_ion's_relaxation_from_the_neutral's_structure_in_ωB97M-V_eV": -0.85, "the_orbital_that_is_emptied_in_ωB97M-V": {"percent_on": {"Ru 4d": 79, "Ru 5s": 8, "C 2p": 5}, "rms_radius_Å": 1.4, "without_that_electron_it_is_a": "doublet"}}, "attachment": {"vertical_electron_affinity": {"eV": {"ωB97M-V": 1.5, "PBE0-D3(BJ)": 1.64, "r²SCAN-D4": 1.72, "B2GP-PLYP-D3(BJ)": 1.79}, "agreement": "They agree on its sign, and span 0.29 eV (19% of ωB97M-V's).", "of_which_eV": {"spin–orbit": 0.0}}, "adiabatic_electron_affinity": {"eV": {"ωB97M-V": 1.9, "PBE0-D3(BJ)": 2.06, "r²SCAN-D4": 2.19, "B2GP-PLYP-D3(BJ)": 2.2}, "agreement": "They agree on its sign, and span 0.30 eV (16% of ωB97M-V's).", "of_which_eV": {"zero-point": 0.05, "spin–orbit": 0.0}}, "anion's_vertical_detachment_energy": {"eV": {"ωB97M-V": 2.4, "PBE0-D3(BJ)": 2.54, "r²SCAN-D4": 2.58, "B2GP-PLYP-D3(BJ)": 2.69}, "agreement": "They agree on its sign, and span 0.29 eV (12% of ωB97M-V's).", "of_which_eV": {"spin–orbit": 0.0}}, "the_ion's_relaxation_from_the_neutral's_structure_in_ωB97M-V_eV": -0.36, "the_extra_electron's_orbital_in_the_relaxed_anion_in_ωB97M-V": {"percent_on": {"Ru 4d": 38, "C 2p": 21, "P 3s": 10, "O 2p": 9, "Ru 5s": 4, "P 3p": 4, "beyond the free atoms' filled and partly filled shells": 8}, "rms_radius_Å": 1.9, "without_that_electron_it_is_a": "singlet"}}, "breaking": {"a_threshold_is": "The least energy that an electron has to bring, for two parts at rest in their lowest forms. An ion can appear later than that, since no barrier or rate of breaking is calculated, and attachment happens only at the molecule's resonances, which aren't calculated either. A negative threshold means that the step gives out energy. To break a bond into neutrals or an ion pair, an electron usually has to excite the molecule first, which can take several eV more than the energy given. Only the breaks that are listed were calculated, and another, such as one within a ligand or the loss of H2 or HX, may need less.", "breaks": [{"parts": [{"species": "Ru(CO)(PF3)", "name": "carbonyl(trifluorophosphine)ruthenium", "spins": {"Ru(CO)(PF3)": "singlet", "Ru(CO)(PF3)⁺": "doublet", "Ru(CO)(PF3)⁻": "doublet"}, "in_ωB97M-V_eV": {"adiabatic ionisation energy": 7.15, "adiabatic electron affinity": 1.56}}, {"species": "CO", "name": "carbon monoxide", "spins": {"CO": "singlet", "CO⁺": "doublet"}, "in_ωB97M-V_eV": {"adiabatic ionisation energy": 14.21}, "notes": ["No form of CO⁻ was found that holds its electron and lies less than 1 eV above CO, in ωB97X-D3(BJ) and without zero-point energy."]}], "thresholds": [{"bond dissociation energy at 0 K": "Ru(CO)2(PF3) → Ru(CO)(PF3) + CO", "eV": {"ωB97M-V": 1.55, "PBE0-D3(BJ)": 1.82, "r²SCAN-D4": 1.96, "B2GP-PLYP-D3(BJ)": 1.78}, "agreement": "They agree on its sign, and span 0.41 eV (26% of ωB97M-V's).", "of_which_eV": {"zero-point": -0.08, "spin–orbit": 0.0}}, {"dissociative ionisation": "e⁻ + Ru(CO)2(PF3) → Ru(CO)(PF3)⁺ + CO + 2 e⁻", "eV": {"ωB97M-V": 8.71, "PBE0-D3(BJ)": 9.1, "r²SCAN-D4": 9.32, "B2GP-PLYP-D3(BJ)": 9.43}, "agreement": "They agree on its sign, and span 0.72 eV (8% of ωB97M-V's).", "of_which_eV": {"zero-point": -0.07, "spin–orbit": -0.01}, "dissociation_energy_of_Ru(CO)2(PF3)⁺_into_these_in_ωB97M-V_eV": 1.6}, {"dissociative ionisation": "e⁻ + Ru(CO)2(PF3) → Ru(CO)(PF3) + CO⁺ + 2 e⁻", "eV": {"ωB97M-V": 15.77, "PBE0-D3(BJ)": 15.8, "r²SCAN-D4": 15.79, "B2GP-PLYP-D3(BJ)": 15.81}, "agreement": "They agree on its sign, and span 0.04 eV (0% of ωB97M-V's).", "of_which_eV": {"zero-point": -0.08, "spin–orbit": 0.0}, "dissociation_energy_of_Ru(CO)2(PF3)⁺_into_these_in_ωB97M-V_eV": 8.66}, {"dissociative attachment": "e⁻ + Ru(CO)2(PF3) → Ru(CO)(PF3)⁻ + CO", "eV": {"ωB97M-V": -0.01, "PBE0-D3(BJ)": 0.18, "r²SCAN-D4": 0.25, "B2GP-PLYP-D3(BJ)": 0.13}, "agreement": "They leave its sign open, as one is within 0.05 eV of zero, and span 0.26 eV.", "of_which_eV": {"zero-point": -0.14, "spin–orbit": -0.01}, "dissociation_energy_of_Ru(CO)2(PF3)⁻_into_these_in_ωB97M-V_eV": 1.89}, {"ion pair": "e⁻ + Ru(CO)2(PF3) → Ru(CO)(PF3)⁻ + CO⁺ + e⁻", "eV": {"ωB97M-V": 14.2, "PBE0-D3(BJ)": 14.15, "r²SCAN-D4": 14.09, "B2GP-PLYP-D3(BJ)": 14.16}, "agreement": "They agree on its sign, and span 0.11 eV (1% of ωB97M-V's).", "of_which_eV": {"zero-point": -0.14, "spin–orbit": -0.01}}]}, {"parts": [{"species": "Ru(CO)2", "name": "dicarbonylruthenium", "spins": {"Ru(CO)2": "singlet", "Ru(CO)2⁺": "doublet", "Ru(CO)2⁻": "doublet"}, "in_ωB97M-V_eV": {"adiabatic ionisation energy": 7.21, "adiabatic electron affinity": 1.18}}, {"species": "PF3", "name": "phosphorus trifluoride", "spins": {"PF3": "singlet", "PF3⁺": "doublet", "PF3⁻": "doublet"}, "in_ωB97M-V_eV": {"adiabatic ionisation energy": 11.4, "adiabatic electron affinity": -0.36}}], "thresholds": [{"bond dissociation energy at 0 K": "Ru(CO)2(PF3) → Ru(CO)2 + PF3", "eV": {"ωB97M-V": 1.53, "PBE0-D3(BJ)": 1.64, "r²SCAN-D4": 1.74, "B2GP-PLYP-D3(BJ)": 1.7}, "agreement": "They agree on its sign, and span 0.21 eV (14% of ωB97M-V's).", "of_which_eV": {"zero-point": -0.06, "spin–orbit": 0.0}}, {"dissociative ionisation": "e⁻ + Ru(CO)2(PF3) → Ru(CO)2⁺ + PF3 + 2 e⁻", "eV": {"ωB97M-V": 8.74, "PBE0-D3(BJ)": 9.09, "r²SCAN-D4": 9.33, "B2GP-PLYP-D3(BJ)": 9.52}, "agreement": "They agree on its sign, and span 0.78 eV (9% of ωB97M-V's).", "of_which_eV": {"zero-point": -0.06, "spin–orbit": -0.01}, "dissociation_energy_of_Ru(CO)2(PF3)⁺_into_these_in_ωB97M-V_eV": 1.63}, {"dissociative ionisation": "e⁻ + Ru(CO)2(PF3) → Ru(CO)2 + PF3⁺ + 2 e⁻", "eV": {"ωB97M-V": 12.93, "PBE0-D3(BJ)": 12.82, "r²SCAN-D4": 12.76, "B2GP-PLYP-D3(BJ)": 12.95}, "agreement": "They agree on its sign, and span 0.19 eV (1% of ωB97M-V's).", "of_which_eV": {"zero-point": -0.03, "spin–orbit": 0.0}, "dissociation_energy_of_Ru(CO)2(PF3)⁺_into_these_in_ωB97M-V_eV": 5.82}, {"dissociative attachment": "e⁻ + Ru(CO)2(PF3) → Ru(CO)2⁻ + PF3", "eV": {"ωB97M-V": 0.35, "PBE0-D3(BJ)": 0.27, "r²SCAN-D4": 0.23, "B2GP-PLYP-D3(BJ)": 0.32}, "agreement": "They agree on its sign, and span 0.12 eV (34% of ωB97M-V's).", "of_which_eV": {"zero-point": -0.11, "spin–orbit": -0.01}, "dissociation_energy_of_Ru(CO)2(PF3)⁻_into_these_in_ωB97M-V_eV": 2.26}, {"dissociative attachment": "e⁻ + Ru(CO)2(PF3) → Ru(CO)2 + PF3⁻", "eV": {"ωB97M-V": 1.9, "PBE0-D3(BJ)": 1.85, "r²SCAN-D4": 1.9, "B2GP-PLYP-D3(BJ)": 2.04}, "agreement": "They agree on its sign, and span 0.19 eV (10% of ωB97M-V's).", "of_which_eV": {"zero-point": -0.14, "spin–orbit": 0.0}, "dissociation_energy_of_Ru(CO)2(PF3)⁻_into_these_in_ωB97M-V_eV": 3.8}, {"ion pair": "e⁻ + Ru(CO)2(PF3) → Ru(CO)2⁺ + PF3⁻ + e⁻", "eV": {"ωB97M-V": 9.11, "PBE0-D3(BJ)": 9.29, "r²SCAN-D4": 9.5, "B2GP-PLYP-D3(BJ)": 9.86}, "agreement": "They agree on its sign, and span 0.75 eV (8% of ωB97M-V's).", "of_which_eV": {"zero-point": -0.14, "spin–orbit": -0.01}}]}], "notes": ["In ωB97M-V the lowest dissociative ionisation here is e⁻ + Ru(CO)2(PF3) → Ru(CO)(PF3)⁺ + CO + 2 e⁻, at 8.71 eV. It's the lowest in the other methods too.", "In ωB97M-V the lowest dissociative attachment here is e⁻ + Ru(CO)2(PF3) → Ru(CO)(PF3)⁻ + CO, at -0.01 eV. Another is lower in r²SCAN-D4."]}, "structures": [{"species": "Ru(CO)2(PF3)", "spin": "singlet", "spins_relaxed": ["singlet", "triplet"], "electronic_energies_of_other_low_spins_over_this_one_eV": {"triplet": {"ωB97M-V": 0.29, "PBE0-D3(BJ)": 0.25, "r²SCAN-D4": 0.25, "B2GP-PLYP-D3(BJ)": 0.5}}, "starts_relaxed": {"by the learned potential": 22, "by DFT": 4}, "in_ωB97X-D3(BJ)": {"parts": [{"part": "Ru", "count": 1, "Hirshfeld_charge_e": 0.16}, {"part": "CO", "count": 2, "distances_Å": {"Ru–C": 1.915}, "Hirshfeld_charge_e": -0.09}, {"part": "PF3", "count": 1, "distances_Å": {"Ru–P": 2.09}, "Hirshfeld_charge_e": 0.02}], "angles_degrees": {"C–Ru–C": [147], "C–Ru–P": [88, 90]}, "zero_point_energy_eV": 0.747, "atoms_Å": "Ru 0.000 0.000 0.000; C -1.214 0.065 -1.479; O -1.901 0.290 -2.362; C 1.116 0.979 1.217; O 1.732 1.711 1.839; F 1.475 0.870 -2.685; P 1.557 -0.006 -1.394; F 3.002 0.389 -0.953; F 1.908 -1.356 -2.104"}}, {"species": "Ru(CO)2(PF3)⁺", "spin": "doublet", "⟨S²⟩_in_ωB97M-V": 0.75, "spins_relaxed": ["doublet", "quartet"], "starts_relaxed": {"by the learned potential": 22, "by DFT": 4}, "in_ωB97X-D3(BJ)": {"parts": [{"part": "Ru", "count": 1, "Hirshfeld_charge_e": 0.45, "Hirshfeld_spin": 0.97}, {"part": "CO", "count": 2, "distances_Å": {"Ru–C": 1.999}, "Hirshfeld_charge_e": 0.14, "Hirshfeld_spin": 0.01}, {"part": "PF3", "count": 1, "distances_Å": {"Ru–P": 2.159}, "Hirshfeld_charge_e": 0.28, "Hirshfeld_spin": 0.02}], "angles_degrees": {"C–Ru–C": [179], "C–Ru–P": [89, 90]}, "zero_point_energy_eV": 0.761, "atoms_Å": "Ru 0.000 0.000 0.000; C -1.249 -0.377 -1.515; O -1.931 -0.593 -2.378; C 1.278 0.366 1.495; O 2.014 0.566 2.317; F 1.433 0.312 -2.806; P 1.664 -0.169 -1.365; F 2.954 0.579 -0.996; F 2.196 -1.591 -1.601"}}, {"species": "Ru(CO)2(PF3)⁻", "spin": "doublet", "⟨S²⟩_in_ωB97M-V": 0.76, "starts_relaxed": {"by the learned potential": 18, "by DFT": 3}, "in_ωB97X-D3(BJ)": {"parts": [{"part": "Ru", "count": 1, "Hirshfeld_charge_e": -0.05, "Hirshfeld_spin": 0.62}, {"part": "CO", "count": 2, "distances_Å": {"Ru–C": 1.882}, "Hirshfeld_charge_e": -0.33, "Hirshfeld_spin": 0.14}, {"part": "PF3", "count": 1, "distances_Å": {"Ru–P": 2.103}, "Hirshfeld_charge_e": -0.29, "Hirshfeld_spin": 0.11}], "angles_degrees": {"C–Ru–C": [131], "C–Ru–P": [96]}, "zero_point_energy_eV": 0.702, "atoms_Å": "Ru 0.000 0.000 0.000; C -1.343 0.475 -1.230; O -2.043 0.957 -2.023; C 0.863 1.020 1.326; O 1.412 1.812 1.977; F 1.378 0.581 -2.876; P 1.586 0.057 -1.380; F 2.884 0.957 -1.131; F 2.437 -1.236 -1.835"}}], "notes_on_the_results": {"doubts": ["ωB97M-V lies 0.39 eV outside the other functionals' range for e⁻ + Ru(CO)2(PF3) → Ru(CO)(PF3)⁺ + CO + 2 e⁻ (and over 0.3 eV for 1 more threshold), so the main value is unsure. In smaller compounds of transition metals where it did so, CCSD(T) usually lay towards the others.", "The triplet of Ru(CO)(PF3) lies too close to its singlet to be sure of its spin."]}, "run_times": ["search over shapes, conformers and spins, with the learned potential OrbMol-v2, 2 runs (7 to 9 atoms): 17 to 26 s each on 4 vCPUs (AMD EPYC).", "ωB97X-D3(BJ) relaxations of a neutral species, with its vibrations, and its single points in four functionals and with spin–orbit coupling, and its ions at that structure, its Hartree–Fock orbitals and its dipole in small fields, in PySCF, 2 runs (7 to 9 atoms): 1,548 to 2,921 s each on 8 vCPUs (AMD EPYC, Intel Xeon).", "search over the ions' shapes, conformers and spins, with the learned potential OrbMol-v2, 4 runs (4 to 9 atoms): 17 to 30 s each on 4 vCPUs (AMD EPYC).", "ωB97X-D3(BJ) relaxations of a cation, with its vibrations, and its single points in four functionals and with spin–orbit coupling, in PySCF, 2 runs (7 to 9 atoms): 1,185 to 1,260 s each on 8 vCPUs (AMD EPYC).", "ωB97X-D3(BJ) relaxations of an anion, with its vibrations, and its single points in four functionals and with spin–orbit coupling, in PySCF, 2 runs (7 to 9 atoms): 1,382 to 1,589 s each on 8 vCPUs (AMD EPYC, Intel Xeon).", "ωB97X-D3(BJ) relaxations of a neutral species, with its vibrations, and its single points in four functionals and with spin–orbit coupling, and its ions at that structure, its Hartree–Fock orbitals and its dipole in small fields, in PySCF, 3 runs (2 to 5 atoms): 21 to 616 s each on 4 vCPUs (AMD EPYC).", "ωB97X-D3(BJ) relaxations of a cation, with its vibrations, and its single points in four functionals and with spin–orbit coupling, in PySCF, 3 runs (2 to 5 atoms): 26 to 617 s each on 4 vCPUs (AMD EPYC).", "ωB97X-D3(BJ) relaxations of an anion, in PySCF (2 atoms): 14 s on 4 vCPUs (AMD EPYC).", "ωB97X-D3(BJ) relaxations of an anion, with its vibrations, and its single points in four functionals and with spin–orbit coupling, in PySCF, 2 runs (4 to 5 atoms): 226 to 1,019 s each on 4 vCPUs (AMD EPYC)."]}